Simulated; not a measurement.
{"formula": "Zr2ON2", "space_group": "P1", "property": "spin–orbit splittings at the band edges", "method": {"name": "r²SCAN with spin–orbit coupling", "program": "dft", "known_error": "In our tests on 11 semiconductors with no atom heavier than tellurium, r²SCAN's split-off energies were typically 5% under the measured ones (in Carrier and Wei, arXiv:cond-mat/0403409), while its gaps are usually too narrow, and its spin splittings have had only one test against measurement (Sakano et al., arXiv:1205.3005)."}, "notes": ["The bands, and so the gap, were made self-consistent with spin–orbit coupling, with no atom moved.", "Coordinates of k are in the reciprocal axes of the conventional cell.", "The remaining notes are on the crystal's structure and ground state.", "The gap in r²SCAN is typically 20 to 30% too narrow, by our tests."], "structure": {"cell": {"a": 8.762, "b": 8.778, "c": 8.803, "alpha": 109.57, "beta": 109.33, "gamma": 109.35}, "sites": [["Zr", "1a", 0, 0, 0], ["Zr", "1a", 0.0008, 0.4909, 0.4975], ["Zr", "1a", 0.0343, 0.7042, 0.246], ["Zr", "1a", 0.2158, 0.1814, 0.4654], ["Zr", "1a", 0.2426, 0.4533, 0.2082], ["Zr", "1a", 0.2614, 0.9633, 0.7174], ["Zr", "1a", 0.2931, 0.7507, 0.9748], ["Zr", "1a", 0.4719, 0.2232, 0.1897], ["Zr", "1a", 0.4891, 0.9302, 0.429], ["Zr", "1a", 0.5029, 0.4303, 0.9378], ["Zr", "1a", 0.5298, 0.7067, 0.7553], ["Zr", "1a", 0.7147, 0.6716, 0.4691], ["Zr", "1a", 0.7391, 0.4628, 0.715], ["Zr", "1a", 0.7434, 0.967, 0.2202], ["Zr", "1a", 0.7817, 0.2553, 0.9661], ["Zr", "1a", 0.9566, 0.2133, 0.684], ["O", "1a", 0.024, 0.495, 0.7665], ["O", "1a", 0.2011, 0.9498, 0.942], ["O", "1a", 0.2127, 0.1983, 0.7309], ["O", "1a", 0.4807, 0.708, 0.4915], ["O", "1a", 0.7447, 0.0012, 0.9894], ["O", "1a", 0.7614, 0.9263, 0.4537], ["O", "1a", 0.9709, 0.9159, 0.2025], ["O", "1a", 0.9745, 0.7437, 0.4821], ["N", "1a", 0.0096, 0.4548, 0.2529], ["N", "1a", 0.0227, 0.2201, 0.943], ["N", "1a", 0.2338, 0.6873, 0.1685], ["N", "1a", 0.2579, 0.2303, 0.2595], ["N", "1a", 0.2801, 0.7243, 0.7032], ["N", "1a", 0.2886, 0.9731, 0.4889], ["N", "1a", 0.4728, 0.4293, 0.6722], ["N", "1a", 0.4909, 0.4796, 0.1886], ["N", "1a", 0.5141, 0.6964, 0.9923], ["N", "1a", 0.518, 0.184, 0.9517], ["N", "1a", 0.5219, 0.0071, 0.2296], ["N", "1a", 0.7066, 0.1903, 0.6814], ["N", "1a", 0.7216, 0.4217, 0.4476], ["N", "1a", 0.7815, 0.5101, 0.9895], ["N", "1a", 0.7928, 0.7381, 0.7522], ["N", "1a", 0.9874, 0.2324, 0.4492]], "relaxed_in": "r²SCAN", "starting_structure": "a calculated one from the Materials Project"}, "values": {"r²SCAN_gap_without_the_coupling_eV": 2.2, "r²SCAN_gap_with_the_coupling_eV": 2.2, "valence_top_at": "zone-boundary point k = (0.5, −0.5, 0.5)", "conduction_bottom_at": "Γ", "valence_spin_splitting_meV": 0, "valence_spin_splitting_coefficient_α_eV_Å": 0.06, "conduction_spin_splitting_meV": 0, "conduction_spin_splitting_coefficient_α_eV_Å": "under 0.05"}, "ground_state": {"method": "r²SCAN", "program": "dft", "energy_above_hull_meV_per_atom": 0, "magnetic_order": "none"}, "notes_on_the_results": {"notes": ["Without the coupling, neither edge is a threefold level that lies clear of the other bands, so no split-off energy is given.", "Spins at the valence edge: the band's two branches lie within 1 meV of each other. Near the zone-boundary point k = (0.5, −0.5, 0.5) they part by 2αk, with a linear coefficient α of 0.06 eV Å roughly along [0 1 3], under 0.05 roughly along [2 2 1], and next to nothing at right angles to both. The spins mix Rashba's pattern with a radial one. Their component along any one axis makes up at most 85% of their squared length, with each direction of k weighted by its splitting squared. Rashba's pattern makes up 62% of the spins' squared length, with the same weights.", "Spins at the conduction edge: the band's two branches lie within 1 meV of each other. Near Γ they have no splitting that is linear in k, or one with a coefficient under 0.05 eV Å. The fit gives about 0.009, which is too small to be resolved here."]}, "run_times": {"this_property": ["r²SCAN+SOC single point with band energies (40 atoms, 3×3×3 k-mesh, with a search for the band edges over many further k-points): 3.2 min on 16 vCPUs (AMD EPYC)."]}}